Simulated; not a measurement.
{"formula": "La2Co2Ge", "space_group": "C2/c", "property": "Bader charges", "method": {"name": "r²SCAN, with Bader's analysis of the density", "program": "our DFT code", "known_error": "In our tests on over 100 crystals, our DFT code's and VASP's mean charges of an element differed by 0.01 e in the median, and by about 0.3 e at most, in perchlorates, where our DFT code's match a calculation with all the electrons."}, "notes": ["A Bader charge is not an oxidation state: in a salt it's usually smaller, and in an alloy it also counts how the atoms share the space.", "Our own script averages the atoms' charges, and gives any maximum of the density on a bond between two like atoms of a non-metal or metalloid to those atoms.", "Electrons between the atoms, as in an electride, count as an atom's unless the density has a maximum there.", "The remaining notes are on the crystal's structure and ground state.", "r²SCAN puts the magnetic metals Cr, Fe and Co too low in energy beside many of their compounds, so one that has been made can seem unstable, most of all where that element is among its competing phases.", "r²SCAN can give a metal moments that are too large, or that the real one lacks, and can choose the wrong order."], "values": {"mean_charges_e": {"La": 1.21, "Co": -0.68, "Ge": -1.06}, "mean_basin_volumes_Å3": {"La": 22.1, "Co": 17.3, "Ge": 23.7}}, "structure": {"cell": {"a": 9.377, "b": 5.709, "c": 7.897, "beta": 103.97}, "sites": [["La", "8f", 0.1461, 0.1438, 0.147], ["Co", "8f", 0.1473, 0.3618, 0.4992], ["Ge", "4e", 0, 0.6288, 0.25]], "relaxed_in": "r²SCAN", "starting_structure": "a calculated one from the Alexandria database"}, "ground_state": {"method": "r²SCAN", "program": "our DFT code", "energy_above_hull_meV_per_atom": 198, "magnetic_order": "antiferromagnetic"}, "run_times": {"this_property": ["Our DFT code, r²SCAN single point with Bader charges (10 atoms, 486 k-points, spin-polarised): 2.1 min on 16 vCPUs (AMD EPYC)."]}}